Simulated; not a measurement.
{"fragment": "Al(CH3CH(CH2)CH3)(acac)", "formula": "AlC9H16O2", "abbreviations": {"CH3CH(CH2)CH3": "isobutyl, C4H9", "acac": "acetylacetonate, C5H7O2"}, "face": "RuAl(100)", "about": "Part of a network of reactions for the thermal atomic layer deposition of RuAl on itself. The slab was cut from the crystal at rev-vdW-DF2's lattice (a = 2.993 Å), and is 8.8 Å thick, with its lowest 57% of atoms held and Al outermost. In rev-vdW-DF2 it had the lowest surface energy of 8 endings of 5 low-index faces that aren't polar, each in its smallest cell, at chemical potentials midway between those of the film's equilibria with its two neighbouring solids. In rev-vdW-DF2's tests of this slab with Cl, CO and an adatom, a finer k-mesh than the energies' moved an energy of adsorption by up to 0.02 eV (0.9%), a wider cell (where the site was the same) by 0.02 eV (0.9%), and more held layers by 0.02 eV (1.2%), where the percentages are of those energies' mean size.", "method": "Plane-wave PAW DFT. rev-vdW-DF2 made the structures and vibrations, from starts that learned potentials proposed, and r²SCAN+rVV10, optB88-vdW and RPBE are single points on those structures. optB88-vdW is close kin to rev-vdW-DF2, so their agreement shows little, and RPBE has no dispersion, so it binds large fragments too weakly. A star marks what is adsorbed. Each fragment is alone in its cell on a clean face, where a film that grows is crowded and rough. Energies are electronic, with no zero-point energy unless they say so. The slab is Al72Ru54, with its lowest 72 atoms held, in a cell of 1.61 nm² by 27.5 Å, with a dipole correction. Its k-mesh is 2×2 shifted for structures and 3×3 for energies, which are extrapolated from a Gaussian smearing of 0.2 eV. Each energy had a search for lower electronic states. rev-vdW-DF2's also tested for a magnet, and the other methods have spin only where it found one. Free molecules and solids were relaxed in rev-vdW-DF2 too, in cells and meshes of their own, and each method has one cutoff for them and the slab. Atoms count as bonded within 1.22 times the sum of their covalent radii plus 0.1 Å, and hollows of different stacking aren't told apart. Wavenumbers are with the slab held still, so by the reduced mass the stretch of a bond to one of its atoms is too low, by up to about half where that atom is much the lighter.", "search": "The learned potential PET-MAD relaxed 112 starts, which were made by docking it at random sites. It then tried 96 changes to the lowest. Another learned potential relaxed 144 more starts. DFT relaxed 4 of the proposed structures.", "known_errors": ["Against 9 binding energies of H, O and small molecules on Ru, Rh and Ir, derived from measurements, the mean absolute error was 0.33 eV (29% of the mean size) in rev-vdW-DF2, 0.49 (43%) in r²SCAN+rVV10, 0.33 (29%) in optB88-vdW and 0.29 (25%) in RPBE. In rev-vdW-DF2, all of them were too strong. RPBE's error is mostly that of NH₃ and two alkanes, which it binds too weakly or not at all. In rev-vdW-DF2, 7 differences between them of over 0.2 eV (0.61 on average) were 25% off, and 100% had the right sign. So rev-vdW-DF2 missed our pass mark (0.2 eV and 25%, with differences under 50% off and 85% right in sign). Trends between faces are barely tested. No measured case had a halogen, a precursor or a large ligand, or was on Mo or a compound.", "In all 26 whole reactions that were checked against tabulated enthalpies (of metal halides, carbonyls and RuO₄), all four methods put the way from the gaseous precursor to the film too far uphill, by a mean 1.6 to 1.9 eV a molecule (47% to 57% of the mean size). Their spread doesn't show this error, and how it's shared among the steps is unknown.", "A random 75 early fragments were searched again, about three times as hard and from another seed. In rev-vdW-DF2 that found a state over 0.1 eV lower (3% of a mean formation energy) in 6 of them, by at most 0.8 eV. The larger ones among them had had about 50 to 65 starts on PET-MAD, where later ones have 112."], "first_starts_that_became_something_else_on_PET-MAD": {"Al(cyclo[C(CH3)(O)C(CH3)(O)CH])(CH3CH(CH2)CH3)*": 4, "AlH(CH3CH(CH3)CH(C(CH3)(O))CHC(CH3)O)*": 1, "Al(acac)* + CH3CH(CH2)CH3*": 1}, "formation_energy_eV": {"reaction": "Al(solid) + 9 CH4(g) + 2 H2O(g) → Al(CH3CH(CH2)CH3)(acac)* + 12 H2(g)", "rev-vdW-DF2": 3.67, "r²SCAN+rVV10": 4.58, "optB88-vdW": 3.16, "RPBE": 7.09, "range": "3.93 eV, 85% of their mean size (1.42 eV without RPBE)", "signs": "agree"}, "in_rev-vdW-DF2": {"bonded": "Al to 3 Al and 1 Ru; C to 1 Al; O to 1 Al (×2)", "bonds_to_the_slab_Å": {"Al1–Al(s)": [2.62, 2.67, 3.13], "Al1–Ru(s)": [2.7], "C19–Al(s)": [2.2], "O20–Al(s)": [1.86], "O28–Al(s)": [1.92]}, "own_bonds_Å": {"Al1–C2": 1.98, "C2–C5": 1.54, "C5–C7": 1.53, "C5–C11": 1.53, "C15–C19": 1.52, "Al1–O20": 1.87, "C19–O20": 1.49, "C19–C21": 1.47, "C21–C23": 1.36, "C23–C24": 1.5, "Al1–O28": 1.87, "C23–O28": 1.4}, "bader_charge_e": -1.21, "bader_charges_e": {"Al1": 2.18, "C2": -0.66, "C5": 0.08, "C7": 0.01, "C11": 0.02, "C15": 0.04, "C19": -0.08, "O20": -1.43, "C21": -0.07, "C23": 0.37, "C24": 0.04, "O28": -1.46}, "work_function_eV": {"clean": 3.39, "with_it": 3.36}, "d_band_centre_of_the_bonded_atoms_when_clean_eV": -1.23, "largest_move_of_a_slab_atom_Å": 0.43, "poses_and_their_eV_above_it_on_the_structures_mesh": [["Al to 3 Al and 1 Ru; C to 1 Al; O to 1 Al (×2)", 0.0], ["Al to 3 Al and 1 Ru; O to 1 Al (×2); C to 1 Al", 0.1], ["Al to 3 Al and 1 Ru; C to 1 Al; O to 1 Al (×2)", 0.1]], "structure_Å": "Al1 0.00 0.00 1.83; C2 -1.01 -0.81 3.33; H3 -0.83 -1.90 3.30; H4 -0.60 -0.47 4.30; C5 -2.52 -0.53 3.29; H6 -2.88 -0.65 2.23; C7 -2.85 0.91 3.69; H8 -2.29 1.64 3.09; H9 -3.93 1.11 3.59; H10 -2.58 1.07 4.75; C11 -3.34 -1.54 4.10; H12 -3.06 -1.49 5.16; H13 -4.42 -1.34 4.02; H14 -3.15 -2.57 3.75; C15 0.71 3.83 3.12; H16 0.34 3.37 4.06; H17 1.51 4.55 3.37; H18 -0.13 4.40 2.68; C19 1.21 2.79 2.14; O20 0.07 1.87 1.87; C21 2.39 2.06 2.64; H22 3.13 2.69 3.15; C23 2.70 0.74 2.58; C24 3.87 0.11 3.26; H25 3.53 -0.52 4.10; H26 4.57 0.87 3.65; H27 4.42 -0.55 2.57; O28 1.85 -0.21 2.00; Ru(s) -0.29 -0.41 -0.82; Al(s) -0.32 1.89 0.05; Al(s) -2.53 -0.43 0.05; Al(s) 1.98 -0.44 0.10; Al(s) 1.75 3.69 0.20"}, "run_times": ["a search for a fragment's poses with the learned potential PET-MAD (154 atoms): 1,342 s on 16 vCPUs (AMD EPYC).", "relaxations with a learned potential, and not DFT (154 atoms): 37 s on one shared H100.", "rev-vdW-DF2 relaxation of a slab, 5 runs (126 to 154 atoms): 84 to 624 s each on 16 vCPUs (AMD EPYC).", "rev-vdW-DF2 single point on a slab, with a search for lower electronic states, 3 runs (126 to 154 atoms): 52 to 442 s each on 16 vCPUs (AMD EPYC).", "r²SCAN+rVV10 single point on a slab, with a search for lower electronic states, 2 runs (126 to 154 atoms): 288 to 325 s each on 16 vCPUs (AMD EPYC).", "optB88-vdW single point on a slab, with a search for lower electronic states, 2 runs (126 to 154 atoms): 91 to 135 s each on 16 vCPUs (AMD EPYC).", "RPBE single point on a slab, with a search for lower electronic states, 2 runs (126 to 154 atoms): 63 to 114 s each on 16 vCPUs (AMD EPYC, Intel Xeon).", "rev-vdW-DF2 force constants of an adsorbate by finite differences in the DFT code, 5 runs (154 atoms): 830 to 1,620 s each on 16 vCPUs (AMD EPYC)."]}